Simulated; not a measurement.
{"formula": "Fr2ZnF6", "space_group": "Fm-3m", "property": "refractive index and optical absorption", "method": {"name": "r²SCAN by independent particles, moved to HSE06's gap, without excitons, local fields, phonons or spin–orbit coupling", "program": "dft", "known_error": "We have no test on magnets, and in our tests on 54 other crystals with direct gaps over 1.2 eV, it missed the refractive index measured below the gap by 3% on average."}, "notes": ["In a magnet one shift for all transitions is crude, and those within an ion's own shell, which colour many such crystals, are missing. Its magnetic order, with its orbitals, has less symmetry than the given structure, and so adds to any difference between polarisations. Domains, or warmth, would average that part out.", "The onsets share the error of HSE06's gap. We have no test on such magnets, and in our tests on 44 magnetic insulators of 3d metals HSE06 missed the measured gap by 0.7 eV on average.", "The remaining notes are on the crystal's structure and ground state.", "Nearly all the compounds of Fr from which the hull is built are copies of like elements' compounds, so a missing competing phase is likelier than usual.", "With spin–orbit coupling a gap in r²SCAN is usually too narrow, so it needn't be nearer the real one than the gap without.", "r²SCAN can choose the wrong magnetic order, or give one to a crystal that really has none."], "caution": "Some of these results are doubtful; see the notes after them.", "values": {"refractive_index_at_long_wavelengths": 1.79, "electronic_permittivity": 3.19, "refractive_index_at_589_nm": 2.84, "abbe_number": null, "onset_of_direct_absorption_at_1_per_μm_eV": 2.09, "onset_above_band_gap_eV": 0.0, "onset_of_direct_absorption_at_10_per_μm_eV": 2.13, "direct_absorption_at_589_nm_per_μm": 3.2, "efficiency_of_an_ideal_solar_cell_0.5_μm_thick_by_direct_absorption_percent": 19.9}, "structure": {"cell": {"a": 9.167}, "sites": [["Fr", "8c", 0.25, 0.25, 0.25], ["Zn", "4a", 0, 0, 0], ["F", "24e", 0.2047, 0, 0]], "relaxed_in": "r²SCAN", "starting_structure": "a guess, made by putting other elements into another crystal's structure, with its cell estimated from like compounds, by learned potentials and a fit to DFT's volumes"}, "ground_state": {"method": "r²SCAN", "program": "dft", "energy_above_hull_meV_per_atom": 0, "magnetic_order": "antiferromagnetic", "kind_of_order_is_decided_in_this_method": false}, "notes_on_the_results": {"notes": ["Every transition is moved up by 1.02 eV, which makes the least direct gap 2.08 eV, as in HSE06. That is also its band gap.", "The transition across r²SCAN's least direct gap is forbidden or nearly so: its Kane energy 2|p|²/m is under 0.01 eV. The first transition at that point whose mean Kane energy is 1 eV or more lies 1.81 eV higher. But absorption is strong just above that gap, so the transition across the least direct gap doesn't describe the edge.", "The polarisations' onsets lie close together: their spread, from where one reaches 1 per μm to where all do, is 0.02 eV.", "Up to 9 eV, the mean ε₂, smoothed by 0.1 eV, has peaks of 4.9 at 2.2 eV, 9.8 at 3.8 eV and 0.16 at 5.2 eV.", "Light of 589 nm lies above the direct gap, so the index there is the real part of a complex one, which we haven't tested and which can change fast with the wavelength. The mean index doesn't rise from 656 nm to 486, where it is 2.14 and 1.52, so it has no Abbe number.", "Sunlight (AM1.5G) offers 12.8 mA/cm² above the band gap of 2.08 eV, of which a film 500 nm thick on a mirror, with no reflection at its front, absorbs 12.1. With only the radiative loss of a perfect absorber with that gap, a film's efficiency would be 19.9%.", "The order of its spins splits polarisations that the given structure makes alike, so the spread of the onsets is unsure, and the birefringence may owe something to that order.", "Spin–orbit coupling, which is left out, narrows the band gap by an estimated 0.21 eV, and may move the onsets by as much. The absorption at 589 nm could then be much stronger.", "The remaining notes are on the crystal's structure and ground state.", "The magnetic order is undecided, since the lowest states are too close to rank with confidence.", "The gap depends on the order: in r²SCAN and on the same k-points, another state, with a net moment of 2.0 μB per formula unit, has a gap that is 0.09 eV narrower.", "At its size, the gap in r²SCAN is typically 20 to 40% too narrow, by our tests, and can be under half the real one."]}, "run_times": {"this_property": ["HSE06 single point with band energies (18 atoms, 18 k-points, bands at 8 k-points, spin-polarised): 25 s on 32 vCPUs (AMD EPYC).", "r²SCAN single point with independent-particle optics, 2 runs (18 atoms, 108 k-points, spin-polarised): 32 s (1 k-point for the optics, 26 empty bands) and 5.3 min (73 empty bands, k·p interpolation between the k-points) on 16 vCPUs (Intel Xeon).", "Together these used 1.8 vCPU-hours."]}}